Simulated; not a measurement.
{"formula": "Ca3Sn2O7", "space_group": "Cmcm", "property": "Seebeck coefficient against doping and temperature", "of": {"carriers": "electrons"}, "method": {"name": "Boltzmann equation at a constant relaxation time, on r²SCAN's bands with spin–orbit coupling", "program": "The DFT code and BoltzTraP2 26.3.1", "known_error": "In our only tests with gaps over 1 eV in r²SCAN, on three oxides and TiCoSb, whose gaps reach 2.2 eV, it fell short of all 14 measured coefficients, typically by a third. Our checks add no k-points between the lines that a note describes, so a value can occasionally be off by several times what they show, above all where many bands cross near an edge, as in a supercell."}, "notes": ["Each mass is that of one parabolic band with as many electrons and the same conductivity or Seebeck coefficient.", "The values without an axis are for grains of all orientations side by side.", "While one sign of carrier conducts, the coefficient depends on how the relaxation time changes with energy, and not on its length. The second set of values has scattering in proportion to the density of states, which in doped crystals missed measurements by more, nearly always falling short, and sometimes had the wrong sign.", "The highest power factor is sought among the dopings of 10¹⁷ to 10²¹ per cm³ that give the coefficient the carriers' own sign, and leave the Fermi level within 0.5 eV of the gap.", "Doping only moves the Fermi level in the static crystal's bands, which is crude at 10²¹ per cm³. Phonon drag and polarons are left out, and whether the crystal can be so doped or so heated isn't calculated.", "The remaining notes are on the crystal's structure and ground state.", "The gap in r²SCAN is typically 20 to 30% too narrow, by our tests."], "caution": "Some of these results are doubtful; see the notes after them.", "structure": {"cell": {"a": 19.688, "b": 5.682, "c": 5.629}, "sites": [["Ca", "4c", 0, 0.2271, 0.25], ["Ca", "8g", 0.1911, 0.2401, 0.25], ["Sn", "8g", 0.1005, 0.7465, 0.25], ["O", "4c", 0, 0.6396, 0.25], ["O", "8e", 0.0765, 0, 0], ["O", "8e", 0.3753, 0, 0], ["O", "8g", 0.2002, 0.8415, 0.25]], "relaxed_in": "r²SCAN", "starting_structure": "a guess, made by putting other elements into another crystal's structure, and relaxing or resizing it with learned potentials"}, "values": {"net_doping_per_cm3": [1e+18, 1e+19, 1e+20, 1e+21], "seebeck_coefficient_microvolt_per_K": {"300 K": [-388, -199, -62, null], "600 K": [-480, -285, -115, null], "900 K": [-534, -338, -156, null]}, "seebeck_coefficient_with_scattering_by_density_of_states_microvolt_per_K": {"300 K": [-342, -157, -35, null], "600 K": [-428, -235, -72, null], "900 K": [-479, -283, -107, null]}, "seebeck_coefficient_by_axis_microvolt_per_K": {"a": {"300 K": [-385, -196, -56, null], "600 K": [-469, -274, -98, null], "900 K": [-512, -315, -126, null]}, "b": {"300 K": [-389, -200, -64, null], "600 K": [-483, -288, -120, null], "900 K": [-540, -344, -164, null]}, "c": {"300 K": [-389, -200, -64, null], "600 K": [-483, -288, -120, null], "900 K": [-540, -344, -164, null]}}, "conductivity_over_relaxation_time_1e18_per_ohm_m_s": {"300 K": [0.063, 0.63, 5.8, null], "600 K": [0.06, 0.6, 5.6, null], "900 K": [0.057, 0.57, 5.4, null]}, "conductivity_over_relaxation_time_by_axis_1e18_per_ohm_m_s": {"a": {"300 K": [0.048, 0.48, 4.1, null], "600 K": [0.044, 0.43, 3.8, null], "900 K": [0.039, 0.38, 3.3, null]}, "b": {"300 K": [0.064, 0.64, 6.1, null], "600 K": [0.062, 0.62, 6.0, null], "900 K": [0.06, 0.6, 5.8, null]}, "c": {"300 K": [0.077, 0.76, 7.2, null], "600 K": [0.074, 0.74, 7.1, null], "900 K": [0.072, 0.72, 6.9, null]}}, "fermi_level_above_the_conduction_band_bottom_eV": {"300 K": [-0.05, 0.02, 0.17, null], "600 K": [-0.16, -0.03, 0.15, null], "900 K": [-0.29, -0.1, 0.12, null]}, "conductivity_mass_in_electron_masses": {"300 K": [0.45, 0.45, 0.49, null], "600 K": [0.47, 0.47, 0.5, null], "900 K": [0.49, 0.5, 0.53, null]}, "seebeck_mass_in_electron_masses": {"300 K": [0.44, 0.44, 0.46, null], "600 K": [0.45, 0.45, 0.46, null], "900 K": [0.46, 0.46, 0.47, null]}, "highest_power_factor_over_relaxation_time_1e10_W_per_m_K2_s": {"300 K": 2.8, "600 K": 7.6, "900 K": 13}, "doping_at_that_power_factor_per_cm3": {"300 K": 3e+19, "600 K": 7e+19, "900 K": 1e+20}, "seebeck_coefficient_at_that_power_factor_microvolt_per_K": {"300 K": -134, "600 K": -134, "900 K": -143}, "gap_of_these_bands_eV": 3.34}, "ground_state": {"method": "r²SCAN", "program": "dft", "energy_above_hull_meV_per_atom": 58, "magnetic_order": "none"}, "notes_on_the_results": {"notes": ["The bands have a gap of 3.34 eV, against a gap of 3.33 eV without spin–orbit coupling.", "Within 0.3 eV of their bottom, the conduction bands have minima at Γ (one valley).", "The sums count the calculated bands' states within 1.2 eV of the band edges, with BoltzTraP2's limit on the Fermi function's argument (fd._FD_XMAX) set to 60. For the second set, our script finds the mean squared velocity at each energy in bins of 0.005 meV, on up to eight randomly shifted k-meshes.", "BoltzTraP2 interpolated the bands from 448 k-points that symmetry leaves distinct, and misses further points near the edges by about 1 meV. The crystal's lattice planes lie up to 9.8 Å apart, so each k-point near a band edge was put on a line of 16 across the zone, at right angles to those planes. As a check, the sums were repeated with lines of half as many, and with a Fourier series that is smoother from one line to the next, each time with other random shifts. That changes the given tables of Seebeck coefficients and conductivities by 1% or less, with a coefficient's size taken as at least 86 μV/K and at most 500.", "A null Seebeck coefficient at one doping is where the Fermi level would lie over 0.5 eV beyond the gap, which wasn't calculated.", "The remaining notes are on the crystal's structure and ground state.", "Another structure of this formula, one from the Materials Project in space group Cmc2_1, lies 33 meV per atom below the crystal."]}, "run_times": {"this_property": ["r²SCAN+SOC single point with band energies, 3 runs (24 atoms, 32 k-points): from 26 s (bands at 35 k-points) to 49 s (bands at 61 k-points) on 16 vCPUs (AMD EPYC), summing to 1.7 min.", "r²SCAN+SOC single point with band energies, 2 runs (24 atoms, 32 k-points): 4.4 min (bands at 180 k-points) and 4.5 min (bands at 179 k-points) on 16 vCPUs (Intel Xeon).", "BoltzTraP2, band interpolation and Boltzmann transport, 3 runs (24 atoms, 20 bands): from 17 s (448 irreducible k-points) to 24 s (242 irreducible k-points) on 4 vCPUs, summing to 65 s.", "BoltzTraP2, band interpolation and search for valleys (24 atoms, 20 bands, 95 irreducible k-points): 3 s on 4 vCPUs (AMD EPYC).", "Together these used 2.9 vCPU-hours."]}}